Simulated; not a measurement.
{"formula": "ZrTaCo2", "space_group": "Amm2", "property": "relaxed structure and formation energy", "method": {"name": "r²SCAN", "program": "dft", "known_error": "On magnetic metals in our tests, it missed measured formation enthalpies by 0.08 eV per atom and volumes by 2% on average. Its competing phases and elements may have used any of our builds. Put on one zero, their energies agreed within 0.13 meV per atom in nine of ten, but about one magnetic run in fifty ended in another state."}, "notes": ["A learned potential took the relaxation's first steps, and DFT finished it. No distortion of lower symmetry was looked for, except any that an order of spins or orbitals brings, so the crystal may be unstable against one.", "The values with spin–orbit coupling rest on a further run, with no atom moved and the spins started along c. All the others leave it out.", "The hull is built from a list of measured and predicted phases of these elements, in the same method. Most of those were relaxed by a learned potential and then loosely by DFT, which in a few left the potential's cell as it was.", "In our tests the cohesive energies of 22 transition metals missed by 0.4 eV per atom on average, and a compound carries its elements' errors in proportion.", "The states at the Fermi level are averaged over about 0.1 eV.", "A label such as Co1 counts that element's sites, in the structure's order.", "The formation energy is relative to ω-Zr (lower in r²SCAN than its usual form), bcc Ta and ferromagnetic fcc Co (lower in r²SCAN than its usual form).", "r²SCAN puts the magnetic metals Cr, Fe and Co too low in energy beside many of their compounds, so one that has been made can seem unstable, most of all where that element is among its competing phases. In our tests, the formation energies of CoSb, Co₂P, Zr₂Co, HfCo₂, FeGe, FeSi and Cr₃Si lay about 0.1 to 0.2 eV per atom above measured ones, but those of Pt's alloys with Cr or Fe (CrPt₃, FePt, FePt₃ and Fe₃Pt) lay about as far below.", "r²SCAN can give a metal moments that are too large, or that the real one lacks, and can choose the wrong order."], "caution": "Some of these results are doubtful; see the notes after them.", "values": {"formation_energy_eV_per_atom": -0.161, "energy_above_hull_meV_per_atom": 101, "cohesive_energy_eV_per_atom": 5.94, "band_gap_eV": 0.0, "states_at_fermi_level_per_eV_per_atom": 0.73, "unenhanced_sommerfeld_coefficient_mJ_per_K2_per_mol_of_atoms": 1.71, "density_g_per_cm3": 10.72, "volume_Å3_per_atom": 15.1, "magnetic_order": "ferrimagnetic", "kind_of_order_is_decided_in_this_method": true, "net_moment_μB_per_formula_unit": 0.09, "formation_energy_with_spin_orbit_eV_per_atom": -0.167, "band_gap_with_spin_orbit_eV": 0.0, "states_at_fermi_level_with_spin_orbit_per_eV_per_atom": 0.73, "dimensions_of_bonding": 3, "is_polar": true, "nearest_neighbours_Å": {"Ta–Co": 2.58, "Zr–Co": 2.59}, "neighbours": {"Zr": "7 Co (1 at 2.59, 4 at 2.60 and 2 at 2.73 Å), 2 Zr at 3.07 Å and 6 Ta (4 at 3.32 and 2 at 3.39 Å)", "Ta": "7 Co (4 at 2.58, 2 at 2.65 and 1 at 2.69 Å), 2 Ta at 3.07 Å and 6 Zr (4 at 3.32 and 2 at 3.39 Å)", "Co1": "4 Ta at 2.58 Å, 3 Zr (1 at 2.59 and 2 at 2.73 Å) and 4 Co (2 at 2.65 and 2 at 3.07 Å)", "Co2": "4 Zr at 2.60 Å, 4 Co (2 at 2.65 and 2 at 3.07 Å) and 3 Ta (2 at 2.65 and 1 at 2.69 Å)"}, "lowest_mixture_of_other_formulas": [{"formula": "TaCo", "space_group": "Pm-3m", "share_of_atoms": 0.5, "formation_energy_eV_per_atom": -0.207, "structure_is_from": "the Materials Project"}, {"formula": "ZrCo", "space_group": "Pm-3m", "share_of_atoms": 0.5, "formation_energy_eV_per_atom": -0.318, "structure_is_from": "the Materials Project"}], "energy_above_that_mixture_meV_per_atom": 101}, "structure": {"cell": {"a": 4.054, "b": 3.069, "c": 9.709}, "sites": [["Zr", "2a", 0, 0, 0], ["Ta", "2b", 0.5, 0, 0.2797], ["Co", "2a", 0, 0, 0.733], ["Co", "2b", 0.5, 0, 0.557]], "relaxed_in": "r²SCAN", "before_relaxation": {"source": "a calculated one from the Alexandria database", "space_group": "Amm2", "cell": {"a": 4.008, "b": 3.133, "c": 9.731}, "sites": [["Zr", "2a", 0, 0, 0], ["Ta", "2b", 0.5, 0, 0.2805], ["Co", "2a", 0, 0, 0.7342], ["Co", "2b", 0.5, 0, 0.5577]]}}, "notes_on_the_results": {"notes": ["Another structure of this formula, one from Alexandria in space group P2_1/m, lies 16 meV per atom below the crystal. That structure has a formation energy of −0.177 eV per atom and 15.2 Å³ per atom, and is listed with 8 atoms in its primitive cell. On its own mesh of k-points, that structure's gap is zero in r²SCAN."]}, "run_times": {"relaxation_and_ground_state": ["The learned potential PET-OMat, first guess at the structure, which DFT may not use (4 atoms): 12 s on 4 vCPUs (AMD EPYC).", "r²SCAN single point, 10 runs: from 8 s (4 atoms, 144 k-points, spin-polarised) to 33 s (8 atoms, 378 k-points, spin-polarised, light settings) on 4 vCPUs (AMD EPYC), summing to 2.9 min.", "r²SCAN single point, 5 runs (8 atoms, spin-polarised, light settings): from 15 s (375 k-points) to 25 s (400 k-points) on 16 vCPUs (AMD EPYC), summing to 1.7 min.", "r²SCAN relaxation, 5 runs (4 atoms, spin-polarised): from 14 s (648 k-points, 6 steps) to 61 s (3,600 k-points, 5 steps) on 16 vCPUs (AMD EPYC), summing to 3.0 min.", "r²SCAN relaxation, with its SCF unconverged (4 atoms, 576 k-points, spin-polarised): 57 s on 16 vCPUs (AMD EPYC).", "r²SCAN relaxation (4 atoms, 576 k-points, spin-polarised, 5 steps): 2.3 min on 16 vCPUs (AMD EPYC).", "r²SCAN single point with band energies (4 atoms, 3,600 k-points, bands at 532 k-points, spin-polarised): 28 s on 16 vCPUs (AMD EPYC).", "r²SCAN single point with density of states (4 atoms, 3,072 k-points, spin-polarised): 20 s on 16 vCPUs (AMD EPYC).", "r²SCAN+SOC single point with density of states (4 atoms, 3,072 k-points): 64 s on 16 vCPUs (AMD EPYC).", "Together these used 2.8 vCPU-hours."]}}